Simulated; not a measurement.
{"formula": "CaMgZn", "space_group": "P2_1/c", "property": "electric field gradients and quadrupole couplings", "method": {"name": "r²SCAN", "program": "dft", "known_error": "In our tests on 74 crystals, 83 quadrupole couplings of various elements lay typically 10% from the measured ones, and within 25% four times in five, though small ones can be far off."}, "notes": ["The gradients are for atoms at rest. Vzz is the tensor's principal value of largest size. A coupling is the size of eQVzz/h, for the isotope's tabulated quadrupole moment Q (Stone, IAEA, INDC(NDS)-0833, 2021)."], "caution": "Some of these results are doubtful; see the notes after them.", "structure": {"cell": {"a": 6.663, "b": 5.873, "c": 8.173, "beta": 111.32}, "sites": [["Ca", "4e", 0.1701, 0.1085, 0.3708], ["Mg", "4e", 0.4166, 0.6085, 0.3013], ["Zn", "4e", 0.1789, 0.6024, 0.5246]], "relaxed_in": "r²SCAN", "starting_structure": "a calculated one from the Alexandria database"}, "values": {"sites": {"Ca": {"Vzz_1e21_V_per_m2": -1.45, "asymmetry": 0.77, "isotope": "43Ca", "quadrupole_coupling_size_MHz": 1.43, "highest_NQR_line_MHz": 0.287}, "Mg": {"Vzz_1e21_V_per_m2": -1.06, "asymmetry": 0.93, "isotope": "25Mg", "quadrupole_coupling_size_MHz": 5.09, "highest_NQR_line_MHz": 1.36}, "Zn": {"Vzz_1e21_V_per_m2": -1.71, "asymmetry": 0.97, "isotope": "67Zn", "quadrupole_coupling_size_MHz": 5.04, "highest_NQR_line_MHz": 1.34}}}, "ground_state": {"method": "r²SCAN", "program": "dft", "energy_above_hull_meV_per_atom": 25, "magnetic_order": "none"}, "notes_on_the_results": {"notes": ["At Ca and Mg, a coarser mesh of k-points may change the gradient by up to a quarter, or by 0.04 × 10²¹ V/m² where it is small.", "Where the asymmetry is near 1, Vzz's sign and axis say little.", "The remaining notes are on the crystal's structure and ground state.", "Another structure of this formula, one from Alexandria in space group Pnma, lies 8 meV per atom below the crystal."]}, "run_times": {"this_property": ["r²SCAN single point with electric field gradients, 2 runs (12 atoms): 9 s (288 k-points) and 23 s (648 k-points) on 16 vCPUs (Intel Xeon)."]}}